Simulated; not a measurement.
{"property": "binding of a point defect to a dislocation", "host": "Si", "host_structure": "diamond-cubic", "dislocation": "perfect screw dislocation", "burgers_vector": "1/2⟨110⟩, 3.85 Å long", "line": "⟨110⟩", "form": "glide set, reconstructed with a double period, which in r²SCAN lies 0.08 eV/Å above the lowest form found", "defect": "interstitial Zr", "series": ["Interstitials at the perfect screw dislocation (glide set) in Si, by defect", "Interstitial Zr at the dislocations of Si, by dislocation", "Interstitial Zr at the perfect screw dislocation (glide set) in diamond-cubic elements, by host"], "definition": "The defect's energy in the perfect crystal less that at its best place found at the core, each over the same cell without it, so that a positive value means attraction. The defect is defined by the atoms added and removed, and may take any shape. The main value has the Fermi level at the middle of each method's own gap, and on each side the charge that HSE06 makes stable there, among those found. The cores' own bands keep their filling.", "cell": "A periodic cell of 576 atoms, 15.4 Å long along the line, has two straight dislocations of opposite sign. Each lies 19 Å from the nearest other, and the cell was strained to cancel its mean stress, except along the line. They were begun undissociated, and the cell is too small for widely split partials. One dislocation takes the defect.", "method": "Plane-wave PAW DFT in our DFT code, at 0 K, with no vibrations or spin–orbit coupling. Every run has a cutoff of 330 eV (the middle of its fade, and below the program's default for many elements) and Gaussian smearing of 0.01 eV. r²SCAN relaxed the structures, at its own lattice. The values in HSE06 and a dielectric-dependent r²SCAN hybrid (8.5% exact exchange, which is 1/ε∞ in r²SCAN) are single points on those. Each supercell's energy follows our DFT code's search for lower electronic states, magnetic ones included. The reference is a perfect supercell of 576 atoms with the same length along the line. Forces are under 0.02 eV/Å, at the k-point (¼, ¼, ¼). Charged cells have Kumagai and Oba's correction, with r²SCAN's static permittivity (a mean of 11.7), and the two cells are aligned by the potential at the atoms farthest from the cores. A charge counts only where our own test finds its carriers bound to the defect, and not spread through the cell or along a core. A carrier that only a hybrid's own relaxation would trap is missed.", "search": "At the core the learned potential PET-MAD made 96 relaxations, from unlike hollows and other places and from random leaps. At each charge of the main search another learned potential relaxed 76 starts. In 120 more in all, the interstitial had changed places with a near atom. DFT relaxed 13 structures: the lowest of those, and at other charges its own lowest. The perfect crystal was searched likewise, with 6 in DFT.", "known_errors": "This kind of calculation missed its small check against measurements. In Si, r²SCAN binds neutral O 44% and neutral B 90% more strongly than measured, and neutral Au 53% more weakly, though measurements average over sites. A weaker check of sites, mostly against images of nitride alloys, passed with 9 of 10: in eight cases in GaN, AlN and diamond (four from one experiment) r²SCAN puts the solute on the observed side of the core, as its size alone would, and in GaN it picks the dislocation that gathers more Al, but not the one that gathers more Mg. Binding energies in other hosts, and the charge levels, are unchecked. In 15 repeats, a cell with 1.8 times the atoms changed r²SCAN's binding by 0.025 eV (3%) on average, and by up to 0.08 eV (20%) for a charged dopant in GaAs. In 5, a longer line changed it by 0.016 eV (1%) on average. In 29 random cases, two searches from different seeds, one twice as wide and neither with exchanges of atoms, gave main values within 0.05 eV in 25. For a vacancy and an interstitial in SiC they differed by 0.6 and 0.7 eV (19 and 66%). In 6 cases the energy at some charge differed by over 0.1 eV, so the other charges and the levels are less sure. On 67 bindings in 14 semiconductors, r²SCAN in VASP differed by 0.024 eV (2%) on average, and at most by 0.18 eV (43%), for Cu in InP. That leaves out five in which VASP ended in another spin state, and those in which it gave no value. In 58 tests of r²SCAN, PBEsol and RPBE on small cells, these settings gave forces within 0.5% of those at 600 eV with the default cores.", "charge": {"at_the_core": 0, "in_the_perfect_crystal": 1}, "binding_energy_eV": {"r²SCAN": 1.73, "HSE06": 1.62, "dielectric-dependent r²SCAN hybrid": 1.69}, "agreement": "All find attraction. They span 0.11 eV, or 7% of their mean size.", "by_charge": {"+3": {"r²SCAN at the core": "not calculated", "r²SCAN in the perfect crystal": "10 Si at 2.51–2.87 Å, 1.0 μB, and metastable, as freeing carriers to a band gains 0.21 eV"}, "+2": {"r²SCAN at the core": "9 Si at 2.54–2.99 Å, 0.0 μB, but not stable while the clean core is neutral, so the core itself may hold these carriers", "r²SCAN in the perfect crystal": "10 Si at 2.48–2.88 Å, 0.0 μB, and metastable, as freeing carriers to a band gains 0.08 eV"}, "+1": {"r²SCAN at the core": "9 Si at 2.58–3.05 Å, 1.0 μB", "r²SCAN in the perfect crystal": "10 Si at 2.52–2.81 Å, 3.0 μB", "binding_eV": {"r²SCAN": 1.51, "HSE06": 1.47}}, "0": {"r²SCAN at the core": "10 Si at 2.61–3.20 Å, 0.0 μB", "r²SCAN in the perfect crystal": "10 Si at 2.49–2.88 Å, 0.0 μB", "binding_eV": {"r²SCAN": 1.98, "HSE06": 1.99}}, "−1": {"r²SCAN at the core": "not calculated", "r²SCAN in the perfect crystal": "10 Si at 2.49–2.83 Å, 1.0 μB"}, "−2": {"r²SCAN at the core": "leaves electrons in a band", "r²SCAN in the perfect crystal": "10 Si at 2.50–2.81 Å, 0.0 μB, and metastable, as freeing carriers to a band gains 0.16 eV"}}, "charge_levels": {"about": "Transitions between the charges that count, in eV above the perfect crystal's valence edge, so with no shallow, hydrogen-like ones. HSE06 has only the charges that r²SCAN makes stable, or nearly so, in or near its gap, at the core or in the crystal. The core's are given only within the window in which the clean core stays neutral, as judged by the clean array's bands and by opening a bond to trap two carriers.", "r²SCAN": {"crystal's_gap": 0.77, "in_the_perfect_crystal": {"+1/0": 0.64, "0/−1": 0.7}, "window": [0.21, 0.57], "at_the_core": "none found", "binding_eV_with_the_Fermi_level_at_the_window's_ends": [1.55, 1.91]}, "HSE06": {"crystal's_gap": 1.15, "in_the_perfect_crystal": {"+3/+2": 0.01, "+2/+1": 0.16, "+1/0": 0.95, "0/−1": 1.07}, "window": [0.22, 0.95], "at_the_core": {"+1/0": 0.42}, "binding_eV_with_the_Fermi_level_at_the_window's_ends": [1.47, 1.99]}}, "by_place": {"about": "r²SCAN's binding at each unlike place that it relaxed, with the charge +1 there and in the perfect crystal. ", "columns": ["x from the core's middle (Å)", "y", "the clean site's volume (% over the crystal's)", "nearest atoms", "binding (eV)"], "rows": [[0.5, 1.6, 2.9, "9 Si at 2.58–3.05 Å, with 1 μB, for 3 in the crystal", 1.51], [1.0, -0.7, 4.7, "10 Si at 2.70–3.19 Å, with 1 μB, for 3 in the crystal", 1.34], [1.2, -0.8, 4.7, "10 Si at 2.75–3.23 Å, with 1 μB, for 3 in the crystal", 1.29], [3.6, 4.1, 1.3, "10 Si at 2.52–3.07 Å, with 1 μB, for 3 in the crystal", 0.76], [2.8, -2.0, 1.8, "10 Si at 2.54–2.98 Å, with 1 μB, for 3 in the crystal", 0.35]]}, "structures_in_r²SCAN": {"about": "Of the main states. Atoms are given in Å from the guest, with z along the line, and at the core y normal to {111}. The crystal's nearest neighbours are 2.36 Å apart. An interstitial's clean site is the six nearest atoms of the clean cell. A Löwdin charge depends on its basis, and suits only a comparison of the two places.", "clean_core": {"period_ang": 7.7, "in_7.70_ang_of_line": {"rings_of_3_4_5_or_7_atoms": {"5": 4, "7": 8}, "atoms_without_their_four_usual_neighbours": {}}, "shortest_and_longest_bonds_ang": {"Si–Si": [2.29, 2.52]}, "least_and_greatest_bond_angle_deg": [92, 126]}, "at_the_core": {"ang_from_the_core's_middle": 1.8, "clean_site's_Voronoi_volume_percent_over_the_crystal's": 2.9, "electron's_potential_energy_at_the_clean_site_over_the_far_atoms'_eV": -0.11, "nearest_atoms": "10 Si at 2.61–3.20 Å", "host_atoms_that_moved_over_0.3_bonds": 0, "Lowdin_charge_e": 0.48, "moment_added_to_the_cell_muB": 0.0, "atoms": ["Zr 0.00 0.00 0.00", "Si -1.20 1.20 -1.98", "Si 2.37 0.85 -0.72", "Si 0.26 -2.36 -1.12", "Si 0.85 1.95 1.71", "Si 0.28 -2.06 1.91", "Si -1.26 1.14 2.37", "Si -2.30 1.79 0.27", "Si -1.34 -1.18 -2.33", "Si 2.47 -1.43 -1.20", "Si 1.08 1.77 -2.43", "Si -1.32 -1.12 3.28", "Si 2.33 -1.30 2.70", "Si -3.32 -2.01 -1.24", "Si 2.19 1.02 3.32", "Si 3.52 -2.13 0.77"]}, "in_the_perfect_crystal": {"nearest_atoms": "10 Si at 2.52–2.81 Å", "host_atoms_that_moved_over_0.3_bonds": 0, "Lowdin_charge_e": 0.15, "moment_added_to_the_cell_muB": 3.0, "guest's_Hirshfeld_moment_muB": 0.88, "charge_correction_eV": 0.07, "atoms": ["Zr 0.00 0.00 0.00", "Si 1.19 -0.84 -2.06", "Si 1.19 -0.84 2.06", "Si 0.00 2.53 0.00", "Si -2.38 -0.84 0.00", "Si 1.15 1.62 -1.99", "Si 1.15 1.62 1.99", "Si -1.15 -1.63 -1.99", "Si -2.30 1.62 0.00", "Si -1.15 -1.63 1.99", "Si 2.30 -1.63 0.00"]}}, "run_times": ["r²SCAN relaxation of the host alone in the dipole's cell, with a search for lower electronic states, in our DFT code (576 atoms): 301 s on 32 vCPUs (AMD EPYC).", "a search of a defect's sites and shapes, with the learned potential PET-MAD, 2 runs (576 atoms): 297 to 387 s each on 16 vCPUs (AMD EPYC, Intel Xeon).", "r²SCAN relaxation of the defect in the dipole's cell, with a search for lower electronic states, in our DFT code, 13 runs (577 atoms): 46 to 71 s each on one H100.", "relaxations with a learned potential, and not DFT, 19 runs (577 atoms): 6 to 21 s each on one shared H100.", "HSE06 single point of the defect in the dipole's cell, with a search for lower electronic states, in our DFT code, 3 runs (577 atoms): 58 to 76 s each on one H100.", "HSE06 single point of the host alone in the dipole's cell, with a search for lower electronic states, in our DFT code (576 atoms): 44 s on one H200.", "r²SCAN relaxation of carriers that the clean core traps, in the dipole's cell, with a search for lower electronic states, in our DFT code, 2 runs (576 atoms): 362 to 719 s each on 32 vCPUs (AMD EPYC).", "dielectric-dependent r²SCAN hybrid single point of the defect in the dipole's cell, with a search for lower electronic states, in our DFT code (577 atoms): 70 s on one H100.", "dielectric-dependent r²SCAN hybrid single point of the host alone in the dipole's cell, with a search for lower electronic states, in our DFT code (576 atoms): 59 s on one H200.", "r²SCAN relaxation of the host alone in the perfect supercell, with a search for lower electronic states, in our DFT code (576 atoms): 321 s on 32 vCPUs (AMD EPYC).", "r²SCAN relaxation of the defect in the perfect supercell, with a search for lower electronic states, in our DFT code, 6 runs (577 atoms): 50 to 135 s each on one H100.", "HSE06 single point of the defect in the perfect supercell, with a search for lower electronic states, in our DFT code, 6 runs (577 atoms): 56 to 258 s each on one H100.", "HSE06 single point of the host alone in the perfect supercell, with a search for lower electronic states, in our DFT code (576 atoms): 47 s on one H100.", "dielectric-dependent r²SCAN hybrid single point of the defect in the perfect supercell, with a search for lower electronic states, in our DFT code (577 atoms): 116 s on one H100.", "dielectric-dependent r²SCAN hybrid single point of the host alone in the perfect supercell, with a search for lower electronic states, in our DFT code (576 atoms): 56 s on one H200."]}